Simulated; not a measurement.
{"material": "amorphous SiO₂/largely crystalline HfO₂ with an oxide layer of 75% Ac and 25% Pb", "family": "dipole layers between amorphous silica and largely crystalline hafnia", "design": {"dopant": "Pb", "codopant": "Ac", "share": 75}, "added_cations_1e14_per_cm2": {"Ac": 5.44, "Pb": 1.81}, "method": "Learned potentials made this structure. NEP89 quenched the two films, and PET-MAD relaxed them, and then, with every mass set to 25 u, melted the middle of the stack at 5000 K, held it at 3200 K for 4.5 ps, cooled it to 1400 K in 9 ps and then to 100 K, and relaxed it. r²SCAN at 500 eV (PAW, Γ point, dipole correction) then relaxed it for up to 12 steps, towards 0.12 eV/Å. Atoms tagged 0 stayed where the potentials put them, and those tagged 2 moved as one body. The undoped stacks' and crystalline oxides' values were calculated beforehand in the DFT code, with the same PAW files. A threshold shift is the vacuum step of a blank, which is the same stack with a layer of HfO₂, less this stack's.", "check_against_measurements": "This method missed its check: for six elements, differences between mean shifts were 0.32 V off, where 0.25 was allowed and predicting no change gives 0.44. That supports a large change's direction, and not its size. The other quantities are unchecked. No measured shift was compared for Ac. No measured shift was compared for Pb.", "limits": "There is no silicon channel, gate metal or fixed charge, and the layer was put at the interface by hand. The potentials have no explicit long-range electrostatics. PET-MAD's energies favour large dipoles more than r²SCAN's do, so it probably exaggerates differences between layers. The slab's free faces can set its gap. The melt's height is fixed by an assumed volume for each oxide, which the added thickness mostly repeats.", "note": "This is one small glass. Its step scatters from glass to glass by 0.6 to 1.2 V, depending on the layer, so only the mean of many is a prediction. A state's shares are as the DFT code divides it among the atoms, and another division would give other shares.", "zero_of_the_shifts": "The blank only adds HfO₂ to HfO₂, which should shift nothing, yet its vacuum step lies 0.26 ± 0.05 V from that of the stack with no layer, for an unknown cause. So the zero of these shifts is unsure by about that much, and those from the blank were mostly more negative than the measured ones.", "threshold_shift_of_all_cells_V": {"mean": -0.815, "standard_error": 0.072, "cells": 127, "mean_from_the_stack_with_no_layer": -0.549}, "r2SCAN": {"vacuum_step_hafnia_less_silica_eV": 1.752, "slab_gap_eV": 1.975, "highest_filled_state_shares": {"O": 0.95, "Si": 0.0, "Hf": 0.04, "Ac": 0.0, "Pb": 0.0}, "lowest_empty_state_shares": {"O": 0.48, "Si": 0.06, "Hf": 0.0, "Ac": 0.0, "Pb": 0.46}, "threshold_shift_V": -3.252, "largest_force_left_eV_per_angstrom": 0.22, "dopants": {"Ac": {"effective_coordination_number": 5.96, "oxygen_bond_angstrom": 2.538, "share_of_its_oxygens_on_Si": 0.36, "share_of_its_oxygens_on_Hf": 0.64}, "Pb": {"effective_coordination_number": 2.37, "oxygen_bond_angstrom": 2.231, "share_of_its_oxygens_on_Si": 0.8, "share_of_its_oxygens_on_Hf": 0.0}}, "Si_O_Si_bridges": 42, "oxygens_on_one_Si": 11, "O_O_bonds": 0}, "structure_from_the_learned_potentials": {"cell_angstrom": [10.5, 10.5, 30.0], "elements": "O Si O O O O Si O O O Si O O O Si O O Si O Si O Si O O O Si O Si Si O Si Si O O O O Si O O O O O Si O O O O O Si Si Si Si O O O O O O O O Si O O Si Si Si O O Si O Si O O Hf O Hf Hf Hf Hf O Hf O Hf Hf O O Hf O Hf O Hf O Hf O O Hf O O O Hf O Hf O O O O O O O O O O Hf O O O O O O O O O O O Hf Hf Hf O Hf O O Hf O O O O Hf O Hf O Hf O O O O Ac O O O Pb Ac Ac O O O Ac O Pb O Ac O Ac O", "tags": "0101000010011010010001010111010000100011110111101101010110111110100100111122112212211212121122221111122122211221212221111222122111121211122221211111111111111111111", "positions_angstrom": [[2.121, 7.28, 5.343], [6.492, 8.705, 10.044], [10.264, 1.556, 8.078], [2.927, 6.474, 16.615], [2.691, 8.242, 7.832], [8.355, 8.876, 6.898], [4.831, 10.38, 6.227], [0.05, 10.174, 6.117], [1.986, 0.968, 12.976], [6.27, 8.581, 8.465], [0.687, 0.964, 6.854], [3.359, 8.989, 11.293], [1.233, 2.964, 10.23], [10.127, 7.461, 5.714], [1.798, 8.649, 11.289], [0.096, 8.623, 8.13], [5.405, 4.219, 6.493], [5.934, 5.686, 10.207], [1.073, 3.748, 7.683], [0.381, 2.865, 8.837], [3.674, 9.359, 5.648], [9.49, 5.618, 13.228], [3.021, 3.514, 5.82], [0.042, 8.295, 15.225], [0.8, 4.905, 5.359], [4.077, 6.11, 15.573], [7.596, 2.91, 11.409], [3.463, 1.126, 13.751], [0.868, 6.426, 5.927], [7.613, 5.272, 10.207], [1.425, 3.586, 6.107], [3.498, 0.993, 8.449], [4.831, 1.484, 5.752], [4.603, 10.494, 7.819], [8.019, 8.997, 10.452], [6.742, 6.724, 6.736], [9.913, 8.779, 6.668], [4.023, 2.496, 8.051], [3.41, 0.797, 10.038], [1.401, 3.65, 15.434], [0.909, 10.01, 11.05], [9.844, 4.487, 11.72], [6.857, 8.356, 6.979], [1.728, 3.837, 12.714], [3.167, 5.506, 14.241], [9.437, 3.538, 9.374], [6.028, 7.264, 10.642], [1.055, 6.288, 7.545], [1.771, 4.589, 14.219], [8.488, 3.938, 10.621], [1.317, 7.613, 8.435], [10.495, 8.38, 13.636], [0.813, 2.128, 5.704], [1.383, 8.102, 12.767], [2.126, 0.716, 7.597], [4.489, 0.661, 12.489], [3.965, 2.582, 14.148], [6.137, 9.443, 5.983], [10.13, 9.966, 13.252], [1.444, 7.567, 10.078], [4.197, 10.374, 11.122], [0.377, 5.518, 14.018], [5.182, 4.836, 11.278], [5.452, 5.758, 7.106], [0.607, 0.455, 12.371], [3.242, 7.932, 6.315], [4.287, 6.706, 6.499], [5.657, 9.961, 10.603], [4.372, 2.923, 6.508], [5.309, 5.519, 8.713], [0.626, 3.272, 11.722], [10.312, 1.876, 12.098], [4.314, 4.232, 20.926], [0.785, 5.593, 19.421], [2.573, 3.176, 22.636], [4.324, 4.59, 23.122], [9.533, 2.968, 20.524], [9.512, 8.708, 17.137], [4.323, 9.838, 23.135], [6.078, 5.702, 22.842], [6.085, 8.026, 20.574], [9.572, 3.173, 22.64], [0.823, 4.588, 23.122], [2.577, 8.111, 20.57], [7.824, 1.751, 20.725], [2.573, 0.45, 22.839], [9.521, 8.096, 20.602], [4.322, 8.464, 24.607], [0.899, 0.263, 19.285], [7.819, 3.215, 24.594], [6.212, 8.586, 17.09], [7.873, 10.049, 17.185], [9.574, 1.922, 24.224], [2.572, 8.424, 22.652], [4.32, 3.218, 24.593], [0.824, 9.836, 23.135], [4.374, 1.761, 20.629], [7.869, 9.542, 21.04], [2.183, 4.12, 18.948], [6.097, 2.968, 20.47], [6.214, 9.416, 19.132], [7.825, 4.588, 23.125], [0.823, 6.022, 24.653], [0.861, 9.552, 20.946], [4.324, 0.779, 24.652], [6.07, 3.178, 22.638], [6.071, 8.426, 22.652], [0.73, 4.328, 21.038], [7.844, 7.015, 20.347], [0.824, 0.778, 24.654], [0.826, 3.217, 24.593], [0.68, 6.985, 20.923], [2.574, 7.169, 24.231], [6.056, 3.958, 18.699], [7.829, 6.022, 24.656], [9.573, 0.445, 22.844], [6.075, 0.451, 22.842], [9.995, 7.056, 18.419], [7.86, 4.247, 20.896], [8.107, 3.416, 16.639], [0.552, 10.242, 17.208], [9.575, 5.7, 22.837], [9.572, 8.422, 22.65], [4.323, 6.024, 24.651], [4.345, 0.22, 19.264], [7.822, 9.836, 23.137], [6.074, 1.926, 24.222], [4.969, 7.514, 15.557], [2.601, 2.87, 20.496], [9.529, 9.455, 19.101], [4.315, 9.559, 20.961], [2.574, 1.927, 24.221], [2.267, 6.855, 19.034], [2.572, 5.703, 22.837], [0.827, 1.798, 20.674], [7.943, 7.548, 16.615], [7.844, 0.266, 19.35], [7.824, 0.777, 24.657], [9.575, 7.169, 24.231], [0.824, 8.464, 24.607], [6.075, 7.171, 24.233], [4.357, 7.041, 20.626], [7.819, 8.462, 24.609], [6.816, 2.107, 14.258], [6.133, 1.397, 18.82], [7.871, 5.527, 18.182], [9.874, 4.17, 18.78], [9.474, 7.267, 12.841], [3.399, 0.04, 14.888], [9.213, 7.274, 10.281], [6.034, 2.395, 16.557], [4.147, 5.465, 18.671], [2.616, 1.412, 18.855], [5.072, 4.856, 15.941], [9.58, 1.488, 18.886], [10.231, 2.618, 16.826], [5.907, 7.116, 18.37], [7.46, 0.944, 12.598], [4.71, 10.027, 17.239], [5.748, 4.134, 13.433], [2.612, 9.434, 18.99], [2.635, 8.996, 16.437], [8.073, 5.115, 13.589]]}, "structure_after_r2SCAN": {"cell_angstrom": [10.5, 10.5, 30.0], "elements": "O Si O O O O Si O O O Si O O O Si O O Si O Si O Si O O O Si O Si Si O Si Si O O O O Si O O O O O Si O O O O O Si Si Si Si O O O O O O O O Si O O Si Si Si O O Si O Si O O Hf O Hf Hf Hf Hf O Hf O Hf Hf O O Hf O Hf O Hf O Hf O O Hf O O O Hf O Hf O O O O O O O O O O Hf O O O O O O O O O O O Hf Hf Hf O Hf O O Hf O O O O Hf O Hf O Hf O O O O Ac O O O Pb Ac Ac O O O Ac O Pb O Ac O Ac O", "tags": "0101000010011010010001010111010000100011110111101101010110111110100100111122112212211212121122221111122122211221212221111222122111121211122221211111111111111111111", "positions_angstrom": [[2.121, 7.28, 5.343], [6.477, 8.561, 10.062], [10.264, 1.556, 8.078], [2.881, 5.834, 16.446], [2.691, 8.242, 7.832], [8.355, 8.876, 6.898], [4.831, 10.38, 6.227], [0.05, 10.174, 6.117], [1.798, 0.76, 13.349], [6.27, 8.581, 8.465], [0.687, 0.964, 6.854], [3.387, 8.783, 11.213], [1.187, 2.78, 10.222], [10.127, 7.461, 5.714], [1.829, 8.451, 11.312], [0.096, 8.623, 8.13], [5.405, 4.219, 6.493], [5.883, 5.557, 10.255], [1.073, 3.748, 7.683], [0.381, 2.865, 8.837], [3.674, 9.359, 5.648], [9.399, 5.257, 13.213], [3.021, 3.514, 5.82], [-0.127, 7.737, 15.082], [0.8, 4.905, 5.359], [4.054, 5.626, 15.384], [7.567, 2.628, 11.116], [3.389, 0.563, 13.908], [0.868, 6.426, 5.927], [7.578, 5.153, 10.218], [1.425, 3.586, 6.107], [3.498, 0.993, 8.449], [4.831, 1.484, 5.752], [4.603, 10.494, 7.819], [8.026, 8.741, 10.43], [6.742, 6.724, 6.736], [9.913, 8.779, 6.668], [4.023, 2.496, 8.051], [3.416, 0.673, 10.002], [1.318, 3.235, 15.358], [1.022, 9.864, 11.152], [9.772, 4.179, 11.698], [6.857, 8.356, 6.979], [1.683, 3.484, 12.679], [3.119, 5.034, 14.074], [9.456, 3.6, 9.278], [5.958, 7.144, 10.639], [1.055, 6.288, 7.545], [1.684, 4.216, 14.193], [8.444, 3.778, 10.54], [1.317, 7.613, 8.435], [10.408, 7.995, 13.532], [0.813, 2.128, 5.704], [1.325, 7.774, 12.691], [2.126, 0.716, 7.597], [4.227, 0.55, 12.444], [4.052, 1.795, 14.67], [6.137, 9.443, 5.983], [10.072, 9.608, 13.232], [1.43, 7.463, 10.043], [4.156, 10.215, 11.103], [0.31, 5.167, 13.951], [5.164, 4.641, 11.278], [5.452, 5.758, 7.106], [0.589, 0.19, 12.506], [3.242, 7.932, 6.315], [4.287, 6.706, 6.499], [5.666, 9.833, 10.663], [4.372, 2.923, 6.508], [5.309, 5.519, 8.713], [0.551, 2.985, 11.719], [10.286, 1.572, 12.077], [4.026, 3.322, 20.698], [0.494, 4.73, 19.256], [2.292, 2.214, 22.467], [4.042, 3.628, 22.953], [9.226, 2.103, 20.377], [9.276, 7.972, 17.002], [4.042, 8.875, 22.966], [5.796, 4.74, 22.673], [5.832, 7.096, 20.372], [9.291, 2.21, 22.471], [0.542, 3.626, 22.953], [2.329, 7.188, 20.39], [7.552, 0.85, 20.648], [2.292, -0.512, 22.67], [9.233, 7.184, 20.436], [4.041, 7.501, 24.438], [0.608, -0.613, 19.203], [7.538, 2.253, 24.426], [5.975, 7.856, 16.949], [7.574, 9.381, 17.048], [9.293, 0.959, 24.055], [2.291, 7.462, 22.483], [4.038, 2.256, 24.424], [0.543, 8.874, 22.966], [4.066, 0.863, 20.501], [7.593, 8.595, 20.882], [1.809, 3.195, 18.679], [5.827, 2.105, 20.29], [5.937, 8.561, 18.993], [7.544, 3.626, 22.956], [0.542, 5.06, 24.484], [0.58, 8.615, 20.792], [4.043, -0.183, 24.483], [5.789, 2.216, 22.469], [5.79, 7.463, 22.483], [0.499, 3.416, 20.861], [7.592, 6.102, 20.082], [0.543, -0.184, 24.485], [0.545, 2.254, 24.424], [0.386, 6.076, 20.751], [2.292, 6.207, 24.062], [5.886, 3.059, 18.451], [7.548, 5.06, 24.487], [9.292, -0.517, 22.675], [5.794, -0.512, 22.673], [9.769, 6.238, 18.135], [7.55, 3.328, 20.784], [8.153, 2.513, 16.405], [0.288, 9.514, 17.089], [9.293, 4.738, 22.669], [9.29, 7.459, 22.482], [4.042, 5.061, 24.482], [4.077, -0.638, 19.162], [7.541, 8.873, 22.968], [5.792, 0.964, 24.054], [4.798, 7.082, 15.337], [2.296, 1.992, 20.317], [9.246, 8.599, 18.959], [4.042, 8.621, 20.804], [2.293, 0.964, 24.052], [2.012, 5.933, 18.866], [2.291, 4.74, 22.668], [0.548, 0.895, 20.567], [7.708, 6.895, 16.363], [7.58, -0.586, 19.275], [7.542, -0.185, 24.488], [9.294, 6.206, 24.062], [0.542, 7.501, 24.438], [5.794, 6.209, 24.064], [4.11, 6.119, 20.399], [7.537, 7.5, 24.44], [6.806, 1.476, 13.918], [5.875, 0.535, 18.785], [7.633, 4.676, 17.719], [9.528, 3.374, 18.689], [9.408, 6.888, 12.696], [3.304, -0.866, 14.556], [9.205, 6.996, 10.271], [6.146, 1.253, 16.421], [3.9, 4.548, 18.417], [2.298, 0.541, 18.717], [5.156, 4.462, 15.641], [9.3, 0.647, 18.797], [10.384, 1.892, 16.867], [5.655, 6.281, 18.111], [7.675, 0.594, 12.256], [4.492, 9.356, 17.099], [5.652, 3.512, 13.418], [2.351, 8.56, 18.842], [2.429, 8.295, 16.318], [7.979, 4.738, 13.531]]}, "run_times": ["melt and quench of 2 cells with the learned potential PET-MAD, 64 runs (163 atoms): 2,033 to 6,212 s each on 4 vCPUs (AMD EPYC, Intel Xeon).", "r²SCAN relaxation, 128 runs (163 atoms): 341 to 1,994 s each on 16 vCPUs (AMD EPYC, Intel Xeon).", "HSE06 single point, 4 runs (163 atoms): 802 to 1,280 s each on 16 vCPUs (AMD EPYC, Intel Xeon)."]}